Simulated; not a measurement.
{"formula": "NdCoH6", "space_group": "R-3m", "property": "electric field gradients and quadrupole couplings", "method": {"name": "r²SCAN", "program": "our DFT code", "known_error": "In our tests on 74 crystals, 83 quadrupole couplings of various elements lay typically 10% from the measured ones, and within 25% four times in five, though small ones can be far off."}, "notes": ["The gradients are for atoms at rest. Vzz is the tensor's principal value of largest size. A coupling is the size of eQVzz/h, for the isotope's tabulated quadrupole moment Q (Stone, IAEA, INDC(NDS)-0833, 2021).", "Our tests had no ²H.", "Any hyperfine field from the 4f moments of Nd is left out.", "The remaining notes are on the crystal's structure and ground state.", "Nd is calculated as trivalent, with its 4f electrons held in the core, so their moment and levels are left out. Its PAW file is pslibrary's, regenerated with an added f projector that was set by agreement with VASP.", "The gap in r²SCAN is usually too narrow, but the 4f levels that are left out, above all Pr's and Tb's, can really lie inside a wide gap, and make the real one narrower still."], "structure": {"cell": {"a": 4.439, "c": 11.259}, "sites": [["Nd", "3a", 0, 0, 0], ["Co", "3b", 0, 0, 0.5], ["H", "18h", 0.1688, 0.8312, 0.2399]], "relaxed_in": "r²SCAN", "starting_structure": "a calculated one from the Alexandria database"}, "values": {"sites": {"Nd": {"Vzz_1e21_V_per_m2": null}, "Co": {"Vzz_1e21_V_per_m2": -1.58, "asymmetry": 0.0, "Vzz_axis": "along c", "isotope": "59Co", "quadrupole_coupling_size_MHz": 16.0, "highest_NQR_line_MHz": 3.43}, "H": {"Vzz_1e21_V_per_m2": 1.08, "asymmetry": 0.36, "isotope": "2H", "quadrupole_coupling_size_MHz": 0.075, "highest_NQR_line_MHz": 0.063}}}, "ground_state": {"method": "r²SCAN", "program": "our DFT code", "energy_above_hull_meV_per_atom": 0, "magnetic_order_without_4f_moments": "none"}, "notes_on_the_results": {"notes": ["In 10²¹ V/m², Vzz comes out as +6.81 (asymmetry 0.00) at Nd. That isn't given as a value, since the 4f electrons are frozen as a round shell, which leaves out their own gradient.", "By Löwdin's projections, Co's d orbitals hold 7.92 electrons, and dxy + dx²−y² − (dxz + dyz)/2 − dz² is −0.06, with z along the axis of Vzz. These counts move charge from anions to cations, so they compare only between sites with like neighbours, and to about 0.03 electron. A positive imbalance makes Vzz more positive, but uneven p orbitals, which aren't counted, often outweigh it."]}, "run_times": {"this_property": ["Our DFT code, r²SCAN single point with electric field gradients (8 atoms, 9×9×9 k-mesh): 7 s on 4 vCPUs (Intel Xeon).", "Our DFT code, r²SCAN single point (8 atoms, 9×9×9 k-mesh): 8 s on 4 vCPUs (Intel Xeon).", "Together these used 60 vCPU-seconds."]}}